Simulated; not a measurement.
{"formula": "As2Se2S", "space_group": "C2/m", "property": "Raman spectrum", "method": {"name": "harmonic modes at Γ, from force constants by displacements in r²SCAN+rVV10, and Born charges and Raman tensors by perturbation theory in r²SCAN, with Placzek's formula for a powder's areas at 532 nm and 300 K, off resonance", "program": "The DFT code, with our own scripts for the modes, their symmetries and their areas", "known_error": "In our tests on 40 insulators, half of 110 measured Raman lines were met within 1.4%, and nine in ten within 7%; the line of largest area was the one that is measured strongest in 8 of 10 crystals (whose spectra we took from memory), and no efficiency was set against a measured one."}, "notes": ["Strongest means of largest area. Widths aren't calculated, and a narrow line may stand taller.", "Only a few kinds of bond are examined in naming a mode's motion, so it may also stretch others."], "caution": "Some of these results are doubtful; see the notes after them.", "structure": {"cell": {"a": 13.73, "b": 3.672, "c": 9.455, "beta": 95.85}, "sites": [["As", "4i", 0.1076, 0, 0.4223], ["As", "4i", 0.2938, 0, 0.8689], ["Se", "4i", 0.2672, 0, 0.3302], ["Se", "4i", 0.4758, 0, 0.7204], ["S", "4i", 0.1431, 0, 0.9568]], "relaxed_in": "r²SCAN+rVV10", "starting_structure": "a calculated one, made by putting other elements into a structure from the Materials Project or the Crystallography Open Database and relaxing it with the learned potential PET-OMat"}, "values": {"lines_allowed_by_symmetry": 15, "strongest_line_cm-1": 50, "strongest_line_percent_of_area": 30, "strongest_line_efficiency_1e-9_per_cm_per_sr": 88000, "total_efficiency_1e-9_per_cm_per_sr": 290000, "lines": [{"frequency_cm-1": 43, "symmetry": "Ag", "area_percent_of_strongest": null, "kinetic_energy_and_motion": "Se 58%, As 37%"}, {"frequency_cm-1": 50, "symmetry": "Bg", "area_percent_of_strongest": 100, "kinetic_energy_and_motion": "As 60%, Se 39%"}, {"frequency_cm-1": 52, "symmetry": "Ag", "area_percent_of_strongest": 6, "kinetic_energy_and_motion": "Se 62%, As 34%"}, {"frequency_cm-1": 77, "symmetry": "Bg", "area_percent_of_strongest": 10, "kinetic_energy_and_motion": "As 85%"}, {"frequency_cm-1": 91, "symmetry": "Ag", "area_percent_of_strongest": 22, "kinetic_energy_and_motion": "As 54%, Se 42%"}, {"frequency_cm-1": 109, "symmetry": "Bg", "area_percent_of_strongest": 1, "kinetic_energy_and_motion": "Se 84%"}, {"frequency_cm-1": 126, "symmetry": "Ag", "area_percent_of_strongest": 12, "kinetic_energy_and_motion": "Se 61%, As 39%"}, {"frequency_cm-1": 150, "symmetry": "Ag", "area_percent_of_strongest": 3, "kinetic_energy_and_motion": "Se 51%, As 40%"}, {"frequency_cm-1": 177, "symmetry": "Bg", "area_percent_of_strongest": 92, "kinetic_energy_and_motion": "As 50%, Se 50%; stretches As–Se"}, {"frequency_cm-1": 206, "symmetry": "Bg", "area_percent_of_strongest": 26, "kinetic_energy_and_motion": "S 80%, Se 16%"}, {"frequency_cm-1": 207, "symmetry": "Ag", "area_percent_of_strongest": 2, "kinetic_energy_and_motion": "As 63%, Se 28%; stretches As–Se"}, {"frequency_cm-1": 219, "symmetry": "Ag", "area_percent_of_strongest": 31, "kinetic_energy_and_motion": "S 54%, Se 30%, As 16%"}, {"frequency_cm-1": 237, "symmetry": "Ag", "area_percent_of_strongest": 15, "kinetic_energy_and_motion": "As 48%, Se 33%, S 18%; stretches As–Se"}, {"frequency_cm-1": 264, "symmetry": "Ag", "area_percent_of_strongest": 8, "kinetic_energy_and_motion": "As 51%, Se 33%, S 17%; stretches As–Se"}, {"frequency_cm-1": 318, "symmetry": "Ag", "area_percent_of_strongest": 4, "kinetic_energy_and_motion": "S 80%, As 18%; stretches As–S"}], "optical_modes_by_where_symmetry_allows_them": {"Raman": "10Ag + 5Bg", "infrared": "4Au + 8Bu"}, "mean_electronic_permittivity": 14.41}, "ground_state": {"method": "r²SCAN+rVV10", "program": "dft", "energy_above_hull_meV_per_atom": 36, "magnetic_order": "none"}, "notes_on_the_results": {"notes": ["Its lines under 50 cm⁻¹ aren't counted among the strongest, in the shares or in the efficiencies. They lie close to the laser's own line, and their areas go nearly as the inverse square of an unsure frequency. As calculated, and in percent of the strongest line above 50 cm⁻¹, the area is 51 at 43 cm⁻¹.", "The line at 177 cm⁻¹ is 92% as strong as the strongest, so a small error could make them change places.", "In the vibration at 50 cm⁻¹, with the largest move of an atom taken as 0.1 Å, the first-order changes of length include −0.09 to +0.09 Å for As–S (2.31 to 2.56 Å long, and changing most at 2.56) and −0.05 to +0.05 Å for As–Se (2.44 to 2.70 Å long, and changing most at 2.70).", "For the three strongest lines above 50 cm⁻¹, the sites with at least 15% of the kinetic energy are: Se2 (38%), As1 (32%) and As2 (28%) in the Bg line at 50 cm⁻¹; As1 (49%) and Se2 (47%) in the Bg line at 177 cm⁻¹; S (54%) and Se1 (29%) in the Ag line at 219 cm⁻¹. An element's sites are numbered in the structure's order.", "With a least direct gap of only 0.94 eV in r²SCAN+rVV10, the Raman strengths are rough, and in our test a gap of 1.2 eV gave ZnO the wrong strongest line. They grow fast as a gap narrows, so any error in the gap shows in them, and a laser of 2.33 eV that is near the real gap, or above it, gives other strengths, by resonance.", "A separate calculation of its harmonic spectrum, by frozen waves, found no imaginary mode at its own wavevectors.", "The remaining notes are on the crystal's structure and ground state.", "Another structure of this formula, one from our own calculations in space group P1, whose strongest bonds, judged by their lengths, form layers, lies 34 meV per atom below the crystal.", "At its size, the gap in r²SCAN+rVV10 is typically 20 to 40% too narrow, by our tests, and can be under half the real one."]}, "run_times": {"this_property": ["r²SCAN+rVV10 finite-difference Γ-point phonons with their ground state, 2 runs (10 atoms): 1.7 min (108 k-points) and 5.4 min (432 k-points) on 16 vCPUs (AMD EPYC).", "r²SCAN DFPT permittivity and Born charges with their ground state (10 atoms, 108 k-points, 525-point k-mesh for the density and further k-points of its own for the field's response): 2.8 min on 16 vCPUs (AMD EPYC).", "r²SCAN DFPT Raman tensors and χ⁽²⁾ with their ground state (10 atoms, 108 k-points, 1,176-point k-mesh for the density and further k-points of its own for the field's response): 16 min on 16 vCPUs (AMD EPYC).", "Together these used 6.9 vCPU-hours."]}}